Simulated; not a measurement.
{"formula": "Hf2SnN", "space_group": "P6_3/mmc", "property": "electric field gradients and quadrupole couplings", "method": {"name": "r²SCAN", "program": "dft", "known_error": "In our tests on 74 crystals, 83 quadrupole couplings of various elements lay typically 10% from the measured ones, and within 25% four times in five, though small ones can be far off."}, "notes": ["The gradients are for atoms at rest. Vzz is the tensor's principal value of largest size. A coupling is the size of eQVzz/h, for the isotope's tabulated quadrupole moment Q (Stone, IAEA, INDC(NDS)-0833, 2021).", "Spin–orbit coupling is left out, which can move the gradients at and beside Hf and Sn. In our tests it moved some heavy elements' by next to nothing, and Bi's in Bi₂Se₃ by over half."], "caution": "Some of these results are doubtful; see the notes after them.", "structure": {"cell": {"a": 3.252, "c": 14.503}, "sites": [["Hf", "4f", "1/3", "2/3", 0.5861], ["Sn", "2c", "1/3", "2/3", 0.25], ["N", "2a", 0, 0, 0]], "relaxed_in": "r²SCAN", "starting_structure": "a calculated one, made by putting other elements into a structure from the Materials Project or the Crystallography Open Database and relaxing it with the learned potential PET-OMat"}, "values": {"sites": {"Hf": {"Vzz_1e21_V_per_m2": 6.99, "asymmetry": 0.0, "isotope": "177Hf", "quadrupole_coupling_size_MHz": 570, "highest_NQR_line_MHz": 122}, "Sn": {"Vzz_1e21_V_per_m2": -23.5, "asymmetry": 0.0}, "N": {"Vzz_1e21_V_per_m2": -0.2, "asymmetry": 0.0, "Vzz_axis": "along c", "isotope": "14N", "quadrupole_coupling_size_MHz": 0.097, "highest_NQR_line_MHz": 0.073}}}, "ground_state": {"method": "r²SCAN", "program": "dft", "energy_above_hull_meV_per_atom": 65, "magnetic_order": "none"}, "notes_on_the_results": {"notes": ["At N, a coarser mesh of k-points changes the gradient by 7%.", "By Löwdin's projections, N's p orbital along the axis of Vzz holds 1.39 electrons, and the two across it 1.38 each on average. These counts move charge from anions to cations, so they compare only between sites with like neighbours, and to about 0.03 electron. In our tests an imbalance of under 0.2 electron followed the gradient poorly.", "At Hf and Sn, a coarser mesh of k-points may change the gradient by up to a quarter, or by 0.04 × 10²¹ V/m² where it is small."]}, "run_times": {"this_property": ["r²SCAN single point with electric field gradients (8 atoms, 3,750 k-points): 18 s on 16 vCPUs (Intel Xeon).", "r²SCAN single point with electric field gradients (8 atoms, 2,000 k-points): 46 s on 4 vCPUs (Intel Xeon).", "r²SCAN single point (8 atoms, 900 k-points): 39 s on 4 vCPUs (Intel Xeon).", "Together these used 10 vCPU-minutes."]}}